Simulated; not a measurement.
{"formula": "C14H26Cu2N4O10", "space_group": "P-1", "property": "surface energy and band edges", "of": {"face": "(1 0 0)", "terminations": ["H (out of CH), with H at 0.55 Å, O (out of HNO) at 0.81 Å, H2O at 1.01 Å, CO at 1.35 Å, C (out of CH) at 1.49 Å and O at 1.72 Å beneath it as cut", "H (out of CH), with H at 0.38 Å, HN (out of HNO) at 0.79 Å, H at 1.30 Å, C (out of CH) at 1.46 Å and CuH2 at 1.82 Å beneath it as cut"]}, "method": {"name": "r²SCAN+rVV10 on a slab", "program": "dft"}, "notes": ["The cut isn't flat, but goes round some atoms.", "The cut breaks 2.7 Cu–O (2.03 to 2.37 Å) bonds per nm², besides 4.0 H···O (1.72 to 1.89 Å) hydrogen bonds, for the two new faces together.", "The slab's two sides differ, so its energy and stress are their means, and any pair of numbers is in the order of the terminations.", "The slab is bare and stoichiometric. A learned potential (PET-OMat) chose its cut.", "The remaining notes are on the crystal's structure and ground state.", "r²SCAN binds monovalent Cu in oxides too weakly against divalent Cu and the metal, by about 0.1 eV for each Cu atom in our test against measurement. So it makes Cu₂O unstable against CuO and Cu, though the real one is stable.", "Without a U, the gap in r²SCAN+rVV10 of a compound with moments on an open d shell can be several times too narrow.", "r²SCAN+rVV10 can choose the wrong magnetic order, or give one to a crystal that really has none."], "caution": "Some of these results are doubtful; see the notes after them.", "values": {"mean_surface_energy_J_per_m2": null, "ionisation_energy_eV": null, "electron_affinity_eV": null}, "structure": {"cell": {"a": 7.357, "b": 8.605, "c": 8.788, "alpha": 100.45, "beta": 93.25, "gamma": 114.87}, "sites": [["N", "2i", 0.1063, 0.8751, 0.1259], ["N", "2i", 0.3428, 0.5329, 0.1707], ["H", "2i", 0.0169, 0.2286, 0.8539], ["H", "2i", 0.104, 0.2881, 0.5859], ["H", "2i", 0.1744, 0.8242, 0.0464], ["H", "2i", 0.1706, 0.0173, 0.3598], ["H", "2i", 0.2249, 0.4121, 0.166], ["H", "2i", 0.282, 0.6093, 0.1353], ["H", "2i", 0.3099, 0.8941, 0.32], ["H", "2i", 0.3004, 0.1202, 0.853], ["H", "2i", 0.3452, 0.6354, 0.4108], ["H", "2i", 0.3743, 0.0883, 0.25], ["H", "2i", 0.4581, 0.1877, 0.0091], ["H", "2i", 0.4216, 0.2652, 0.661], ["H", "2i", 0.4956, 0.5206, 0.373], ["Cu", "1a", 0, 0, 0], ["Cu", "1e", 0.5, 0.5, 0], ["C", "2i", 0.0464, 0.6614, 0.6021], ["C", "2i", 0.056, 0.3799, 0.5482], ["C", "2i", 0.0787, 0.8311, 0.7091], ["C", "2i", 0.1043, 0.5403, 0.6509], ["C", "2i", 0.2321, 0.586, 0.8064], ["C", "2i", 0.2484, 0.974, 0.2723], ["C", "2i", 0.4461, 0.6112, 0.3333], ["O", "2i", 0.0346, 0.1885, 0.1842], ["O", "2i", 0.1981, 0.9727, 0.6819], ["O", "2i", 0.26, 0.4617, 0.8461], ["O", "2i", 0.3072, 0.7419, 0.884], ["O", "2i", 0.3351, 0.1897, 0.9622]], "relaxed_in": "r²SCAN+rVV10", "starting_structure": "a measured one from the Crystallography Open Database", "slab": {"atoms": 168, "thickness_A": 19.8, "surface_cell": {"a": 8.79, "b": 8.61, "gamma": 79.5}}}, "ground_state": {"method": "r²SCAN+rVV10", "program": "dft", "energy_above_hull_meV_per_atom": 142, "magnetic_order": "ferromagnetic", "kind_of_order_is_decided_in_this_method": false}, "notes_on_the_results": {"notes": ["As cut, the slab has an electric field inside, from a polar cut or from charge that passes between its sides, and it wasn't relaxed. Another termination of this face needn't have one. Such a field tilts a slab's levels, and makes its energy depend on its thickness. So its figures are unreliable, and none is given as a value.", "The remaining notes are on the crystal's structure and ground state.", "The magnetic order is undecided, since the lowest states are too close to rank with confidence."], "on_the_method": {"known_error": "None applies, since it gives no value."}}, "run_times": {"this_property": ["The learned potential PET-OMat, first guess at the structure, which DFT may not use (56 atoms): 22 s on 4 vCPUs (Intel Xeon).", "The learned potential PET-OMat, screening and relaxations of candidate slabs, 10 runs: from 9 s (at most 96 atoms) to 22 min (at most 200 atoms, 13 faces) on 16 vCPUs, summing to 47 min.", "r²SCAN+rVV10 relaxation in a fixed cell, 2 runs (4 k-points, spin-polarised, cell with vacuum): 3.0 min (168 atoms, 14 steps) and 10 min (280 atoms, 23 steps) on 16 vCPUs.", "r²SCAN+rVV10 single point, 24 runs (spin-polarised): from 14 s (56 atoms, 24 k-points) to 16 min (168 atoms, 56 k-points, cell with vacuum) on 16 vCPUs, summing to 1.7 h.", "r²SCAN+rVV10 single point with band energies, 2 runs (spin-polarised): 14 s (56 atoms, 18 k-points, bands at 1 k-point) and 5.2 min (280 atoms, 4 k-points, bands at 14 k-points, cell with vacuum) on 16 vCPUs.", "HSE06 single point with band energies (56 atoms, 18 k-points, bands at 4 k-points, spin-polarised): 77 s on 16 vCPUs (Intel Xeon).", "HSE06 single point (168 atoms, 4 k-points, spin-polarised, cell with vacuum): 10 min on 16 vCPUs (AMD EPYC).", "Together these used 47 vCPU-hours.", "These runs were for 7 cuts of its faces together."]}}